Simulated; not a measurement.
{"formula": "Co5Sn7", "space_group": "I4mm", "property": "relaxed structure and formation energy", "method": {"name": "r²SCAN", "program": "dft", "known_error": "On magnetic metals in our tests, it missed measured formation enthalpies by 0.08 eV per atom and volumes by 2% on average. Its competing phases and elements may have used one too. Put on one zero, their energies agreed within 0.13 meV per atom in nine of ten, but about one magnetic run in fifty ended in another state."}, "notes": ["A learned potential took the relaxation's first steps, and DFT finished it. No distortion of lower symmetry was looked for, except any that an order of spins or orbitals brings, so the crystal may be unstable against one.", "The values with spin–orbit coupling rest on a further run, with no atom moved and the spins started along c. All the others leave it out.", "The hull is built from a list of measured and predicted phases of these elements, in the same method. Most of those were relaxed by a learned potential and then loosely by DFT, which in a few left the potential's cell as it was.", "In our tests the cohesive energies of 22 transition metals missed by 0.4 eV per atom on average, and a compound carries its elements' errors in proportion.", "The states at the Fermi level are averaged over about 0.1 eV.", "A label such as Co1 counts that element's sites, in the structure's order.", "The formation energy is relative to ferromagnetic fcc Co (lower in r²SCAN than its usual form) and grey Sn.", "Our list of phases has no other structure of this formula, so none was compared.", "r²SCAN puts the magnetic metals Cr, Fe and Co too low in energy beside many of their compounds, so one that has been made can seem unstable, most of all where that element is among its competing phases. In our tests, the formation energies of CoSb, Co₂P, Zr₂Co, HfCo₂, FeGe, FeSi and Cr₃Si lay about 0.1 to 0.2 eV per atom above measured ones, but those of Pt's alloys with Cr or Fe (CrPt₃, FePt, FePt₃ and Fe₃Pt) lay about as far below. r²SCAN puts grey tin, the reference for Sn, about 0.1 eV per atom too far below white tin, the metal (against the real difference in Mehl et al., arXiv:2010.07168). So a metal's formation energy can be about 0.1 eV too high for each Sn atom, as our fit to measured intermetallics also finds, with a wide scatter. That changes its energy above the hull only where elemental Sn is a competing phase.", "r²SCAN can give a metal moments that are too large, or that the real one lacks, and can choose the wrong order."], "values": {"formation_energy_eV_per_atom": 0.08, "energy_above_hull_meV_per_atom": 80, "cohesive_energy_eV_per_atom": 3.79, "band_gap_eV": 0.0, "states_at_fermi_level_per_eV_per_atom": 0.41, "unenhanced_sommerfeld_coefficient_mJ_per_K2_per_mol_of_atoms": 0.96, "density_g_per_cm3": 8.8, "volume_Å3_per_atom": 17.7, "magnetic_order": "antiferromagnetic", "kind_of_order_is_decided_in_this_method": true, "net_moment_μB_per_formula_unit": 0.0, "formation_energy_with_spin_orbit_eV_per_atom": 0.082, "band_gap_with_spin_orbit_eV": 0.0, "states_at_fermi_level_with_spin_orbit_per_eV_per_atom": 0.41, "dimensions_of_bonding": 3, "is_polar": true, "nearest_neighbours_Å": {"Co–Sn": 2.5}, "neighbours": {"Co1": "5 Sn (4 at 2.50 and 1 at 2.52 Å) and 4 Co at 2.74 Å", "Co2": "7 Sn at 2.61 to 2.79 Å and 3 Co (2 at 2.72 and 1 at 2.74 Å)", "Sn1": "5 Co (1 at 2.52 and 4 at 2.63 Å)", "Sn2": "4 Co (2 at 2.61 and 2 at 2.79 Å) and 6 Sn (4 at 3.01 and 2 at 3.12 Å)", "Sn3": "5 Co (1 at 2.50, 2 at 2.63 and 2 at 2.70 Å) and 4 Sn (2 at 3.01 and 2 at 3.23 Å)"}, "lowest_mixture_of_other_formulas": [{"formula": "Sn", "share_of_atoms": 0.583}, {"formula": "Co", "share_of_atoms": 0.417}], "energy_above_that_mixture_meV_per_atom": 80}, "structure": {"cell": {"a": 8.245, "c": 6.248}, "sites": [["Co", "2a", 0, 0, 0], ["Co", "8d", 0.2335, 0, 0.3111], ["Sn", "2a", 0, 0, 0.5974], ["Sn", "4b", 0, 0.5, 0.0859], ["Sn", "8c", 0.2142, 0.2142, 0.986]], "relaxed_in": "r²SCAN", "before_relaxation": {"source": "a calculated one from the Alexandria database", "space_group": "I4mm", "cell": {"a": 8.292, "c": 6.26}, "sites": [["Co", "2a", 0, 0, 0], ["Co", "8d", 0.2347, 0, 0.3061], ["Sn", "2a", 0, 0, 0.5925], ["Sn", "4b", 0, 0.5, 0.0813], ["Sn", "8c", 0.2142, 0.2142, 0.9786]]}}, "notes_on_the_results": {"notes": ["The relaxed crystal is itself among the listed phases, one built by analogy with a form of Ir₅Sn₇."]}, "run_times": {"relaxation_and_ground_state": ["The learned potential PET-OMat, first guess at the structure, which DFT may not use (12 atoms): 14 s on 4 vCPUs (AMD EPYC).", "r²SCAN single point, 12 runs: from 12 s (12 atoms, 192 k-points, light settings) to 7.7 min (24 atoms, 256 k-points, spin-polarised) on 4 vCPUs, summing to 19 min.", "r²SCAN relaxation, 2 runs (12 atoms, 192 k-points): 34 s (5 steps) and 42 s (6 steps) on 4 vCPUs (Intel Xeon 6975P-C).", "r²SCAN relaxation (24 atoms, 96 k-points, spin-polarised, 6 steps): 66 s on 16 vCPUs (AMD EPYC).", "r²SCAN single point, 4 runs (spin-polarised, light settings): from 62 s to 4.7 min (both of those: 24 atoms, 96 k-points) on 16 vCPUs, summing to 11 min.", "r²SCAN single point with band energies (24 atoms, 256 k-points, bands at 77 k-points, spin-polarised): 3.5 min on 16 vCPUs (Intel Xeon).", "r²SCAN single point with density of states (24 atoms, 54 k-points, 432-point k-mesh for the density of states, spin-polarised): 6.0 min on 4 vCPUs (Intel Xeon Platinum 8259CL).", "r²SCAN+SOC single point with density of states (24 atoms, 54 k-points, 432-point k-mesh for the density of states): 36 s on one H100 GPU.", "Together these used 6.0 vCPU-hours and 36 s of an H100."]}}